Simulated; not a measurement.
{"formula": "La2ScAu2", "space_group": "P4/mbm", "property": "electric field gradients and quadrupole couplings", "method": {"name": "r²SCAN", "program": "dft", "known_error": "These runs use the DFT code's usual PAW data, as the ground state did."}, "notes": ["The gradients are for atoms at rest. Vzz is the tensor's principal value of largest size. A coupling is the size of eQVzz/h, for the isotope's tabulated quadrupole moment Q (Stone, IAEA, INDC(NDS)-0833, 2021).", "Spin–orbit coupling is left out, which can move the gradients at and beside Au. In our tests it moved some heavy elements' by next to nothing, and Bi's in Bi₂Se₃ by over half.", "The gradients are those of the magnetic state, whose order, uneven filling of the orbitals or slight distortion can give a site a gradient or an asymmetry that the structure's symmetry forbids. Where it makes a site's atoms differ, the largest is given. An NQR line leaves out the hyperfine field of that order, which would split it."], "caution": "Some of these results are doubtful; see the notes after them.", "structure": {"cell": {"a": 8.193, "c": 4.021}, "sites": [["La", "4g", 0.1704, 0.6704, 0], ["Sc", "2b", 0, 0, 0.5], ["Au", "4h", 0.3675, 0.8675, 0.5]], "relaxed_in": "r²SCAN", "starting_structure": "a calculated one from the Alexandria database"}, "values": {"sites": {"La": {"Vzz_1e21_V_per_m2": 1.86, "asymmetry": 0.57, "isotope": "139La", "quadrupole_coupling_size_MHz": 9.27, "highest_NQR_line_MHz": 1.92}, "Sc": {"Vzz_1e21_V_per_m2": 1.07, "asymmetry": 0.0, "isotope": "45Sc", "quadrupole_coupling_size_MHz": 5.71, "highest_NQR_line_MHz": 1.22}, "Au": {"Vzz_1e21_V_per_m2": 34.2, "asymmetry": 0.9, "Vzz_axis": "along c", "isotope": "197Au", "quadrupole_coupling_size_MHz": 452, "highest_NQR_line_MHz": 255}}}, "ground_state": {"method": "r²SCAN", "program": "dft", "energy_above_hull_meV_per_atom": 89, "magnetic_order": "ferromagnetic", "kind_of_order_is_decided_in_this_method": false}, "notes_on_the_results": {"notes": ["By Löwdin's projections in the DFT code, Au's d orbitals hold 9.56 electrons, and dxy + dx²−y² − (dxz + dyz)/2 − dz² is 0.00, with z along the axis of Vzz. These counts move charge from anions to cations, so they compare only between sites with like neighbours, and to about 0.03 electron. A positive imbalance makes Vzz more positive, but uneven p orbitals, which aren't counted, often outweigh it.", "The gradient at Au is less sure than the known error says. Those of linear gold(I) were 11 to 38% too small, and those of square-planar gold(III) up to 1.9 mm/s off, most of all where the measured one is near zero.", "At La and Sc, a coarser mesh of k-points may change the gradient by up to a quarter, or by 0.04 × 10²¹ V/m² where it is small.", "Where the asymmetry is near 1, Vzz's sign and axis say little.", "The remaining notes are on the crystal's structure and ground state.", "DFT often gives a metal weak moments that the real one lacks, so this one's may not be real."]}, "run_times": {"this_property": ["r²SCAN single point with electric field gradients (10 atoms, 1,372 k-points, spin-polarised): 2.8 min on 16 vCPUs (Intel Xeon).", "r²SCAN single point with electric field gradients on a coarser k-mesh as a check (10 atoms, 704 k-points, spin-polarised): 5.5 min on 4 vCPUs (Intel Xeon).", "r²SCAN single point (10 atoms, 350 k-points, spin-polarised): 51 s on 16 vCPUs (AMD EPYC).", "Together these used 80 vCPU-minutes."]}}